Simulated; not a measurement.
{"formula": "Ni3TiS4", "space_group": "P-43m", "property": "plasma frequency and Fermi velocity", "method": {"name": "r²SCAN", "program": "The DFT code and BoltzTraP2 26.3.1", "known_error": "In our tests on 28 metals, its plasma frequencies missed the measured ones by 13% in the median and were mostly too high, most of all in the magnets Fe and FeSn, at 1.7 and 2.6 times the measured."}, "notes": ["BoltzTraP2 interpolated the bands from 323 irreducible k-points. The sums over the Fermi surface are at 300 K, without spin–orbit coupling, averaged over magnetic domains. The plasma frequency is Drude's, unscreened. All electrons are taken to have one mean free path λ, which isn't calculated. Correlations that make electrons heavier are left out.", "These are the figures of the magnetic order that is given, and can change much with that order.", "The remaining notes are on the crystal's structure and ground state.", "Without a U, r²SCAN can turn an insulating sulfide or selenide with moments into a metal, as r²SCAN did GaV₄S₈ in our tests, though most such metals had no gap in HSE06 either.", "r²SCAN can give a metal moments that are too large, or that the real one lacks, and can choose the wrong order."], "caution": "The crystal's structure or ground state is in some doubt; see the notes after the results.", "structure": {"cell": {"a": 5.306}, "sites": [["Ni", "3c", 0, 0.5, 0.5], ["Ti", "1b", 0.5, 0.5, 0.5], ["S", "4e", 0.2537, 0.2537, 0.2537]], "relaxed_in": "r²SCAN", "starting_structure": "a calculated one from the Alexandria database"}, "values": {"plasma_frequency_eV": 0.96, "rms_fermi_velocity_1e5_m_per_s": 1.51, "resistivity_times_mean_free_path_1e-16_ohm_m2": 84.3}, "ground_state": {"method": "r²SCAN", "program": "dft", "energy_above_hull_meV_per_atom": 115, "magnetic_order": "antiferromagnetic"}, "notes_on_the_results": {"notes": ["On their own k-mesh, these sums have 0.29 states per eV and atom at the Fermi level.", "The remaining notes are on the crystal's structure and ground state.", "In its magnetic order, a distortion strains the crystal by up to 1.4% and shifts atoms by up to 0.02 Å, which is averaged out in the structure that is given."]}, "run_times": {"this_property": ["r²SCAN single point with band energies, 5 runs (16 atoms, 432 k-points, spin-polarised): from 39 s (bands at 60 k-points) to 1.8 min (bands at 320 k-points) on 16 vCPUs (AMD EPYC), summing to 6.0 min.", "BoltzTraP2, band interpolation and Boltzmann transport, 3 runs (16 atoms, 14 bands): from 4 s (60 irreducible k-points) to 4 s (323 irreducible k-points) on 4 vCPUs (Intel Xeon), summing to 12 s.", "Together these used 97 vCPU-minutes."]}}